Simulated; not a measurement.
{"formula": "Rb2PbCdBr6", "space_group": "Fm-3m", "property": "refractive index and optical absorption", "method": {"name": "r²SCAN+rVV10 by independent particles, moved to HSE06's gap, without excitons, local fields, phonons or spin–orbit coupling", "program": "dft", "known_error": "In our tests on 54 crystals with direct gaps over 1.2 eV, it missed the refractive index measured below the gap by 3% on average, while Abbe numbers were about a quarter too high, and absorption near the edge was often only half the measured."}, "notes": ["The onsets share the error of HSE06's gap. In our tests on ten halides of Tl or Pb, HSE06 without spin–orbit coupling missed the measured gap by 0.3 eV on average, either way.", "In our tests on five halides of Tl or Pb, HSE06's gap with the coupling was 0.4 to 1.0 eV narrower than the measured one.", "Coordinates of k are in the reciprocal axes of the conventional cell.", "The remaining notes are on the crystal's structure and ground state.", "Without spin–orbit coupling, the gap in r²SCAN+rVV10 of a halide of Tl or Pb is typically about 10% too narrow.", "With spin–orbit coupling a gap in r²SCAN+rVV10 is usually too narrow, so it needn't be nearer the real one than the gap without."], "caution": "Some of these results are doubtful; see the notes after them.", "values": {"refractive_index_at_long_wavelengths": 1.95, "electronic_permittivity": 3.81, "refractive_index_at_589_nm": 2.05, "abbe_number": 12, "onset_of_direct_absorption_at_1_per_μm_eV": 3.51, "onset_above_band_gap_eV": 0.91, "onset_of_direct_absorption_at_10_per_μm_eV": 3.51, "direct_absorption_at_589_nm_per_μm": 0, "efficiency_of_an_ideal_solar_cell_0.5_μm_thick_by_direct_absorption_percent": 0.9}, "structure": {"cell": {"a": 11.321}, "sites": [["Rb", "8c", 0.25, 0.25, 0.25], ["Pb", "4a", 0, 0, 0], ["Cd", "4b", 0.5, 0.5, 0.5], ["Br", "24e", 0.2589, 0, 0]], "relaxed_in": "r²SCAN+rVV10", "starting_structure": "a calculated one from the Alexandria database"}, "ground_state": {"method": "r²SCAN+rVV10", "program": "dft", "energy_above_hull_meV_per_atom": 65, "magnetic_order": "none"}, "notes_on_the_results": {"notes": ["Every transition is moved up by 0.43 eV, which makes the least direct gap 3.51 eV, as in HSE06. The band gap in HSE06 is 2.61 eV, and without phonons nothing is absorbed between the two.", "The transition across r²SCAN+rVV10's least direct gap, at a point near k = (0.67, 0.41, 0.41), is allowed: its Kane energy 2|p|²/m is 2.72 eV, as a mean over polarisations.", "Up to 11 eV, the mean ε₂, smoothed by 0.1 eV, has peaks of 3.1 at 3.7 eV, 4.7 at 5.2 eV and 4.7 at 8.7 eV.", "Sunlight (AM1.5G) offers 5.0 mA/cm² above the band gap of 2.61 eV, of which a film 500 nm thick on a mirror, with no reflection at its front, absorbs 0.4 by direct transitions. With only the radiative loss of a perfect absorber with that gap, a film's efficiency would be 0.9%. With so indirect a gap a real film also absorbs with a phonon's help, as silicon does, and could be far more efficient.", "Spin–orbit coupling, which is left out, narrows the least direct gap by 0.24 eV, and may move the onsets by as much."]}, "run_times": {"this_property": ["HSE06 single point with band energies (10 atoms, 3×3×3 k-mesh, bands at 4 k-points): 19 s on 16 vCPUs (Intel Xeon).", "r²SCAN+rVV10 single point with independent-particle optics (10 atoms, 4×4×4 k-mesh, 109 bands, k·p interpolation between the k-points): 45 s on 4 vCPUs (Intel Xeon).", "r²SCAN+rVV10 single point with independent-particle optics (10 atoms, 4×4×4 k-mesh, 1 k-point for the optics, 25 empty bands): 31 s on 4 vCPUs (Intel Xeon).", "Together these used 10 vCPU-minutes."]}}